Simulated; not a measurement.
{"formula": "SiC", "space_group": "P6_3mc", "property": "elastic stiffness", "method": {"name": "r²SCAN, from the stresses under strains of about 1% with the atoms relaxed, at 0 K", "program": "dft", "known_error": "In our tests of r²SCAN on semiconductors and insulators without moments, the bulk modulus was typically 6% from the measured one (167 crystals), and the shear modulus 4%, mostly too high (57)."}, "notes": ["The constants are the independent ones, in Voigt's notation, with x along a and y in the plane of a and b.", "The first three moduli are a polycrystal's, as Hill's means of Reuss's and Voigt's bounds, and they give the sound speeds and the Debye temperature. The hydrostatic bulk modulus is a single crystal's, in the limit of zero pressure. The minimum conductivity is Cahill's estimate of what vibrations alone would carry in the same solid fully disordered, at high temperature, and isn't the crystal's.", "An elastically stable crystal can still have unstable vibrations.", "The remaining notes are on the crystal's structure and ground state.", "The gap in r²SCAN is typically 20 to 30% too narrow, by our tests."], "caution": "The crystal's structure or ground state is in some doubt; see the notes after the results.", "structure": {"cell": {"a": 3.079, "c": 15.106}, "sites": [["Si", "2a", 0, 0, 0], ["Si", "2b", "1/3", "2/3", 0.1668], ["Si", "2b", "1/3", "2/3", 0.8333], ["C", "2a", 0, 0, 0.3746], ["C", "2b", "1/3", "2/3", 0.0418], ["C", "2b", "1/3", "2/3", 0.7083]], "relaxed_in": "r²SCAN", "starting_structure": "a measured one from the Crystallography Open Database"}, "values": {"bulk_modulus_GPa": 228, "shear_modulus_GPa": 203, "young_modulus_GPa": 469, "poisson_ratio": 0.16, "elastically_stable": true, "elastic_constants_GPa": {"C11": 523, "C12": 110, "C13": 51.7, "C33": 575, "C44": 175}, "density_g_per_cm3": 3.22, "hydrostatic_bulk_modulus_GPa": 228, "bulk_modulus_bounds_GPa": [228, 228], "shear_modulus_bounds_GPa": [200, 205], "universal_anisotropy_index": 0.11, "bulk_over_shear_modulus": 1.12, "young_moduli_along_x_y_z_GPa": [497, 497, 567], "linear_compressibilities_along_x_y_z_per_TPa": [1.46, 1.46, 1.48], "longitudinal_sound_speed_km_per_s": 12.4, "transverse_sound_speed_km_per_s": 7.93, "mean_sound_speed_km_per_s": 8.72, "debye_temperature_K": 1192, "minimum_lattice_thermal_conductivity_W_per_m_K": 3.3}, "measured": ["The measured elastic constants are C₁₁ = 501 GPa, C₁₂ = 111 GPa, C₁₃ = 52 GPa, C₃₃ = 553 GPa and C₄₄ = 163 GPa, at room temperature, by Brillouin scattering, on a single crystal (quoted by Yousefpour and Bhattacharya, arXiv:2612.09144, 2026).", "Crystals usually soften as they warm, so a modulus that is measured at room temperature tends to lie below the true one at 0 K.", "Measured: C11 501 GPa (6-layer polytype, single crystal, 300 K).", "Measured: C11 500 GPa (6H, 300 K, ultrasonic resonance).", "Measured: C12 111 GPa (6-layer polytype, single crystal, 300 K).", "Measured: C12 95 GPa (6H, single crystal).", "Measured: C12 92 GPa (6H, single crystal, 298 K, mixed polytype specimen, predominantly 6H).", "Measured: C13 52 GPa (6-layer polytype, single crystal, 300 K).", "Measured: C13 52 GPa (6H).", "Measured: C33 564 GPa (6H, 300 K, ultrasonic resonance).", "Measured: C33 549 GPa (6H, single crystal).", "Measured: C44 163 GPa (6H).", "Measured: C44 168 GPa (6H, single crystal, 298 K, mixed polytype specimen, predominantly 6H).", "Measured: C44 168 GPa (6H, 300 K, ultrasonic resonance).", "Measured: Debye temperature 1200 K (6H, 300 K).", "Measured: Poisson's ratio 0.17 (6H).", "Measured: Young's modulus 447 GPa (6H, aggregate average).", "Measured: Young's modulus 450 GPa (α (6H)).", "Measured: Young's modulus 401 GPa (6H, ceramic, sintered with 0.6 wt% B and 2 wt% C, 1.9% porosity, 96% 6H, flexure with strain gages).", "Measured: bulk modulus 226 GPa (6H polytype, single crystal, 300 K, single-crystal XRD in diamond anvil cell).", "Measured: bulk modulus 222 GPa (6H, ceramic, representative of fully dense polycrystal).", "Measured: density 3.21 g/cm³ (6H, calculated from cell, X-ray).", "Measured: density 3.22 g/cm³ (6H, ceramic, hot pressed, 92% 6H with minor other polytypes, minimal porosity).", "Measured: density 3210 kg/m³ (6H, 300 K).", "Measured: longitudinal speed of sound 13260 m/s (6H, 300 K).", "Measured: longitudinal speed of sound 13300 m/s, or 13.3 km/s (6H, 300 K, ultrasonic resonance).", "Measured: longitudinal speed of sound 13300 m/s (6H, 300 K, ultrasonic resonance).", "Measured: shear modulus 195 GPa (α (mainly 6H), ceramic, hot-pressed, Al-based sintering aid, ultrasonic wave speeds).", "Measured: shear modulus 183 GPa (α (mainly 6H), ceramic, pressureless sintered with B, residual graphite, density 3.163 g/cm3, ultrasonic wave speeds).", "Measured on SiC (phase not stated): transverse speed of sound 7.3 km/s.", "Measured on SiC (phase not stated): transverse speed of sound 7.27 km/s (approximate).", "Measured on SiC (phase not stated): transverse speed of sound 7.5 km/s (ceramic, 298 K, hot-pressed)."], "ground_state": {"method": "r²SCAN", "program": "dft", "energy_above_hull_meV_per_atom": 0, "magnetic_order": "none"}, "notes_on_the_results": {"notes": ["The remaining notes are on the crystal's structure and ground state.", "One structure of this formula that might lie lower, SiC (a second form in space group R3m, with 98 atoms in its primitive cell), went uncalculated, so the energy above the hull may be too low."]}, "run_times": {"this_property": ["r²SCAN relaxation in a fixed cell for the elastic constants, 3 runs (12 atoms, 200 k-points): from 11 s (2 steps) to 30 s (4 steps) on 4 vCPUs, summing to 70 s.", "r²SCAN relaxation in a fixed cell for the elastic constants, 2 runs (12 atoms, 200 k-points): 20 s (5 steps) and 22 s (4 steps) on 16 vCPUs.", "Together these used 16 vCPU-minutes."]}}